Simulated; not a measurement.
{"formula": "Mg2Ni12Si7", "space_group": "P-6", "property": "relaxed structure and formation energy", "method": {"name": "r²SCAN", "program": "dft", "known_error": "On alloys and other crystals with few anions or none in our tests, it missed measured formation enthalpies by 0.05 eV per atom and volumes by 1.5% on average. Its competing phases and elements may have used any of our builds. Put on one zero, their energies agreed within 0.13 meV per atom in nine of ten, but about one magnetic run in fifty ended in another state."}, "notes": ["A learned potential took the relaxation's first steps, and DFT finished it. No distortion of lower symmetry was looked for, except any that an order of spins or orbitals brings, so the crystal may be unstable against one.", "The hull is built from a list of measured and predicted phases of these elements, in the same method. Most of those were relaxed by a learned potential and then loosely by DFT, which in a few left the potential's cell as it was.", "In our tests the cohesive energies of 22 transition metals missed by 0.4 eV per atom on average, and a compound carries its elements' errors in proportion.", "The states at the Fermi level are averaged over about 0.1 eV.", "A label such as Mg1 counts that element's sites, in the structure's order.", "The formation energy is relative to hcp Mg, ferromagnetic fcc Ni and diamond Si.", "Our list of phases has no other structure of this formula, so none was compared."], "structure": {"cell": {"a": 9.138, "c": 3.504}, "sites": [["Mg", "1a", 0, 0, 0], ["Mg", "1d", "1/3", "2/3", 0.5], ["Ni", "3j", 0.107, 0.3928, 0], ["Ni", "3j", 0.3883, 0.2102, 0], ["Ni", "3k", 0.0456, 0.7672, 0.5], ["Ni", "3k", 0.5422, 0.1153, 0.5], ["Si", "1e", "2/3", "1/3", 0], ["Si", "3j", 0.0723, 0.6175, 0], ["Si", "3k", 0.2575, 0.0384, 0.5]], "relaxed_in": "r²SCAN", "before_relaxation": {"source": "a calculated one from the Alexandria database", "space_group": "P-6", "cell": {"a": 9.303, "c": 3.471}, "sites": [["Mg", "1a", 0, 0, 0], ["Mg", "1d", "1/3", "2/3", 0.5], ["Ni", "3j", 0.1081, 0.3968, 0], ["Ni", "3j", 0.3905, 0.2113, 0], ["Ni", "3k", 0.0443, 0.7701, 0.5], ["Ni", "3k", 0.5404, 0.1114, 0.5], ["Si", "1e", "2/3", "1/3", 0], ["Si", "3j", 0.073, 0.6197, 0], ["Si", "3k", 0.2567, 0.0375, 0.5]]}}, "values": {"formation_energy_eV_per_atom": -0.481, "energy_above_hull_meV_per_atom": 37, "cohesive_energy_eV_per_atom": 4.86, "band_gap_eV": 0.0, "states_at_fermi_level_per_eV_per_atom": 0.46, "unenhanced_sommerfeld_coefficient_mJ_per_K2_per_mol_of_atoms": 1.09, "density_g_per_cm3": 6.22, "volume_Å3_per_atom": 12.07, "magnetic_order": "none", "dimensions_of_bonding": 3, "is_polar": false, "nearest_neighbours_Å": {"Ni–Si": 2.21, "Mg–Si": 2.81}, "neighbours": {"Mg1": "6 Si at 2.81 Å and 12 Ni (6 at 2.94, 3 at 3.08 and 3 at 3.21 Å)", "Mg2": "6 Si at 2.81 Å and 9 Ni (6 at 2.90 and 3 at 3.19 Å)", "Ni1 and Ni3": "4 Si at 2.23 to 2.31 Å, 5 Ni at 2.52 to 2.82 Å and 3 Mg at 2.90 to 3.21 Å", "Ni2": "4 Si (1 at 2.21 and 3 at 2.26 Å), 7 Ni at 2.52 to 2.69 Å and 1 Mg at 3.08 Å", "Ni4": "5 Si (1 at 2.33 and 4 at 2.46 Å) and 7 Ni (2 at 2.65, 3 at 2.69 and 2 at 2.82 Å)", "Si1": "9 Ni (3 at 2.21 and 6 at 2.46 Å) [tricapped trigonal prism]", "Si2": "7 Ni at 2.23 to 2.46 Å and 2 Mg at 2.81 Å", "Si3": "7 Ni at 2.26 to 2.33 Å and 2 Mg at 2.81 Å"}, "shortest_distances_of_other_pairs_Å": {"Si–Si": 3.29, "Mg–Mg": 3.5}, "lowest_mixture_of_other_formulas": [{"formula": "Mg6Ni16Si7", "space_group": "Fm-3m", "share_of_atoms": 0.46, "formation_energy_eV_per_atom": -0.534, "structure_is_from": "the Materials Project"}, {"formula": "Ni2Si", "space_group": "Pnma", "share_of_atoms": 0.286, "formation_energy_eV_per_atom": -0.529, "structure_is_from": "the Materials Project"}, {"formula": "NiSi", "space_group": "Pnma", "share_of_atoms": 0.254, "formation_energy_eV_per_atom": -0.475, "structure_is_from": "the Materials Project"}], "energy_above_that_mixture_meV_per_atom": 37}, "notes_on_the_results": {"notes": ["The relaxed crystal is itself among the listed phases, one from Alexandria.", "No lower state came from starting with parallel spins."]}, "run_times": {"relaxation_and_ground_state": ["The learned potential PET-OMat, first guess at the structure, which DFT may not use (21 atoms): 14 s on 4 vCPUs (AMD EPYC).", "r²SCAN single point, 2 runs (21 atoms, spin-polarised): 7 s (63 k-points) and 17 s (160 k-points, light settings) on 16 vCPUs.", "r²SCAN single point, 2 runs (21 atoms, 160 k-points, light settings): 41 s and 94 s (spin-polarised) on 4 vCPUs (Intel Xeon).", "r²SCAN single point (21 atoms, 504 k-points): 3 s on one H100 GPU.", "r²SCAN relaxation (21 atoms, 176 k-points, 6 steps): 4 s on one H100 GPU.", "r²SCAN relaxation (21 atoms, 504 k-points, 6 steps): 2.6 min on 4 vCPUs (Intel Xeon 6975P-C).", "r²SCAN single point with band energies (21 atoms, 275 k-points, bands at 144 k-points): 80 s on 4 vCPUs (AMD EPYC 9R45).", "Together these used 32 vCPU-minutes and 7 s of an H100."]}}